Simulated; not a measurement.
{"formula": "ZnTaO3F", "space_group": "P-1", "property": "point defect", "of": {"defect": "F on O's site", "site": ["O", "2i", 0.212, 0.384, 0.9021]}, "method": {"name": "DD-RSH-CAM supercell at one k-point, with the atoms held where r²SCAN left them after a search in PBEsol, and corrected for its size", "program": "VASP 6.6.1, with our DFT code for the band gap and the permittivities, and pydefect 0.10.1 for the correction"}, "notes": ["The study in r²SCAN has these doubts. A charge more negative than −1 would be unusual for this defect, and isn't counted. Its last electrons may be trapped on the host's atoms beside it. Whether a charge more negative than −1 is stable isn't known, since that turns on an energy that this method can't give. The hybrid ran only on its structures, so a level beside a charge of −2 isn't settled here either.", "Only the nearest neighbours are listed, so longer bonds may be left out.", "The remaining notes are on the crystal's structure and ground state.", "In a wide-gap oxide of Ti, V, Nb, Ta, Mo or W, the gap in r²SCAN is typically 0 to 15% below the measured edge of absorption, by our tests."], "caution": "Some of these results are doubtful; see the notes after them.", "structure": {"cell": {"a": 3.788, "b": 6.655, "c": 6.503, "alpha": 69.05, "beta": 88.51, "gamma": 87.3}, "sites": [["Zn", "2i", 0.1253, 0.3488, 0.2076], ["Ta", "2i", 0.2494, 0.1603, 0.7856], ["O", "2i", 0.212, 0.384, 0.9021], ["O", "2i", 0.2431, 0.3097, 0.4955], ["O", "2i", 0.2504, 0.9191, 0.1417], ["F", "2i", 0.2679, 0.8665, 0.739]], "relaxed_in": "r²SCAN", "starting_structure": "a calculated one from the Open Quantum Materials Database"}, "values": {"host_band_gap_eV": 7.91, "stable_charges": [1, 0, -1], "further_charges_may_be_stable": true, "transition_levels": [{"charges": "+1/0", "above_valence_band_eV": 6.29, "below_conduction_band_eV": 1.63}, {"charges": "0/-1", "above_valence_band_eV": 6.56, "below_conduction_band_eV": 1.36}]}, "ground_state": {"method": "r²SCAN", "program": "our DFT code", "energy_above_hull_meV_per_atom": 33, "magnetic_order": "none"}, "notes_on_the_results": {"notes": ["Charges from +1 to −3 were calculated, in a supercell of 72 atoms whose images lie 9.9 Å apart. There, at one mean-value k-point, away from Γ, VASP relaxed 22 defect structures with PBEsol, and then, with r²SCAN, the best at each charge that the defect held. A relaxation stops, often at its first step in the second functional, once it is predicted to gain under 4 meV more in the first or 8 meV in the second, and that gain is counted. One that runs out of steps may have up to 50 meV left. The size correction (after Kumagai and Oba) uses a static permittivity of 8.0 to 17.6 by axis. Of three sites it is on the one that is lowest at a charge of +1, by 0.13 and 0.56 eV in PBEsol. Its other charges were started only there, and on another site its levels may differ.", "VASP then ran DD-RSH-CAM on five of the defect's structures and on the perfect cell, with the atoms held. Those are the states that were stable in r²SCAN or might become so, and the hybrid hasn't tested any other charge. The valence-band top is the perfect cell's highest level, moved by r²SCAN's step from its k-point to the true top, and the gap of 7.9 eV is DD-RSH-CAM's by our DFT code. These values leave out spin–orbit coupling, which narrows the ground state's gap by 0.02 eV. DD-RSH-CAM's share of exact exchange falls from 100% at short range to 28% at long range, which is the inverse of the crystal's electronic permittivity, and is half way between at 0.3 Å. Where a band edge is made of d levels whose shell isn't full, DD-RSH-CAM's gap can be far too wide: by 1 to 3 eV in the monoxides from MnO to NiO (Liu et al., 2020, J. Phys.: Condens. Matter 32, 015502). In our tests it is 0.7 eV too wide in TiO₂, whose shell is empty, and in LiCoO₂, whose cobalt has no moment, it is 6.5 eV where HSE06 gives 4.2.", "As the Fermi level rises through the gap, the defect's charge seems to go from +1 to 0, then −1, then −2, then −3. (+1/0) lies 6.29 eV above the valence-band top and 1.63 eV below the conduction-band bottom. (0/−1) lies 6.56 eV above the valence-band top and 1.36 eV below the conduction-band bottom. (−1/−2) isn't settled, and came out 6.99 eV above the valence-band top and 0.92 eV below the conduction-band bottom. (−2/−3) isn't settled, and came out 7.57 eV above the valence-band top and 0.35 eV below the conduction-band bottom.", "Counting from the valence-band top, the study from r²SCAN's energies, in HSE06's gap of 6.0 eV, has (+1/−1) at 4.88 eV; (−1/−2) at 5.47 eV; (−2/−3) at 5.93 eV. That puts (+1/−1) 1.10 eV, (−1/−2) 0.51 eV and (−2/−3) 0.04 eV below HSE06's conduction-band bottom. Not all of that study's levels are settled.", "At a charge of +1, it has 1 Ta at 2.01 Å and 1 Zn at 2.05 Å, where O had 1 Ta at 1.90 Å and 2 Zn at 1.94 to 2.06 Å (of which 1 Zn is now 2.69 Å away). At a charge of 0, with one unpaired electron and 78% of the atoms' spin on one Ta, it has 1 Zn at 2.00 Å and 1 Ta at 2.09 Å, where O had 1 Ta at 1.90 Å and 2 Zn at 1.94 to 2.06 Å (of which 1 Zn is now 2.56 Å away). At a charge of −1, it has 1 Ta at 1.99 Å and 1 Zn at 2.07 Å, where O had 1 Ta at 1.90 Å and 2 Zn at 1.94 to 2.06 Å (of which 2 Zn are now 2.61 to 2.98 Å away), and lies 1.4 Å off the site. At a charge of −2, with one unpaired electron and 68% of the atoms' spin on one Ta, it has 1 Zn at 2.02 Å, 1 Ta at 2.05 Å and 1 O at 2.45 Å, where O had 1 Ta at 1.90 Å and 2 Zn at 1.94 to 2.06 Å (of which 2 Zn are now 2.60 to 2.97 Å away), and lies 1.5 Å off the site. At a charge of −3, it has 1 Zn at 2.00 Å, 1 Ta at 2.06 Å and 1 O at 2.42 Å, where O had 1 Ta at 1.90 Å and 2 Zn at 1.94 to 2.06 Å (of which 2 Zn are now 2.71 to 3.01 Å away), and lies 1.7 Å off the site, and 2 Zn atoms have moved 0.7 to 0.8 Å off their sites.", "At a charge of 0, DD-RSH-CAM leaves a force of 1.4 eV/Å, net of any in the perfect cell, on an atom, so that state might gain up to some tenths of an eV by relaxing.", "At a charge of −3 at least one starting structure didn't settle, or rearranged the whole cell, and is left out."], "on_the_method": {"known_error": "This sort of defect wasn't checked systematically, but donors' levels deeper than 0.1 eV were 0.4 eV from measured ones on average, and anion vacancies' 0.2 eV."}}, "run_times": {"this_property": ["Our DFT code, r²SCAN DFPT permittivity and Born charges with their ground state (12 atoms, 54 k-points, further k-points of its own for the field's response): 11 s on 16 vCPUs (AMD EPYC).", "Our DFT code, RPA@r²SCAN dielectric matrix at one q-point with its ground state (12 atoms, 4 k-points, 638 empty bands, 150 eV screening cutoff): 11 s on 16 vCPUs (AMD EPYC).", "Our DFT code, DD-RSH-CAM single point (12 atoms, 45 k-points): 43 s on 16 vCPUs (AMD EPYC).", "Our DFT code, DD-RSH-CAM's screened stand-in single point with band energies (12 atoms, 45 k-points, bands at 8 k-points): 1.7 min on 16 vCPUs (AMD EPYC).", "Our DFT code, r²SCAN single point (12 atoms, 54 k-points): 10 s on 4 vCPUs (AMD EPYC).", "Our DFT code, HSE06 single point with band energies (12 atoms, 45 k-points, bands at 8 k-points): 94 s on 16 vCPUs (AMD EPYC).", "Our DFT code, r²SCAN single point with band energies (12 atoms, 128 k-points, bands at 4 k-points): 14 s on 4 vCPUs (AMD EPYC).", "Our DFT code, r²SCAN DFPT Γ-point phonons, permittivity and Born charges with their ground state (12 atoms, 54 k-points, further k-points of its own for the field's response): 24 s on 16 vCPUs (AMD EPYC).", "pydefect, finite-size charge corrections, 27 runs: 2 to 3 s each on 4 vCPUs, summing to 68 s.", "Its runs, timed or not, include those on the perfect crystal, and the semilocal search for the defect's structures."]}}